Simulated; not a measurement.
{"subject": "A step of wet etching: the Si–N bond of SiF₃–N(CH₃)SiH₃, attacked in water by HF₂⁻, with 3 further water molecules", "context": "The cluster is a free molecule that stands for one site of SiCN, with no lattice to hold it. The etchant is met in buffered and dilute HF. Clusters and etchants are crossed systematically, so this needn't be a workable etch, and one step's rate isn't a film's etch rate.", "cluster_smiles": "C[N:2]([SiH3])[Si:1](F)(F)F", "etchant_smiles": "[F-:3].F", "numbered_atoms": "1 is the centre, 2 leaves it, and 3 or an atom like it attacks. Protons on N, O, S and halogens are free to move, so the names are of the starting forms.", "total_charge": -1, "method": {"search": "A learned potential (OrbMol-v2), with a correction for the solvent that we fitted to DFT, searched at random for the complexes, intermediates and saddles, with protons passing directly or by way of the other molecules. It kept only paths on which the named etchant breaks the named bond, though a water may bind the centre too, and which leave the cluster's other bonds whole. So an attack by another of the molecules, on another bond or on a capping group may be faster. Most of that search ran on a quicker network that we taught to copy the potential, which then refined the lowest. All structures are closed shells, so no path by way of radicals, or of the solid's own electrons and holes, was searched.", "structures_and_vibrations": "B3LYP-D4 in PySCF, in a C-PCM continuum of water with SMD's radii (but at least 2 Å for metals), then converged the lowest candidates, followed each saddle downhill to both its ends by relaxations in short steps, and gave the vibrations, by differences of its forces. Its basis is def2-SVP on H to F, and def2-TZVP on heavier atoms without the main groups' f functions, with diffuse functions on N, chalcogens and halogens. Every structure, vibration and energy here is from DFT or beyond. ", "energies": "Final energies are single points by PySCF, in the def2-TZVPD basis with density fitting, in SMD's continuum of water at 25 °C, with SMD18's radii for Br and I and at least 2 Å for each metal. Elements past Kr have def2's scalar-relativistic core potentials, and there is no other relativity, no spin–orbit coupling and no counterpoise correction. The second continuum is C-PCM, with 1.2 times the van der Waals radii (1.32 Å for H, and at least 2.4 Å for metals) and no surface tensions. The values in a vacuum are on the same structures. There most ions with two or more negative charges don't bind their last electrons, which only the basis holds in. CCSD(T) is a composite estimate of its basis limit in a vacuum, with ωB97M-V's solvation energy added: Hartree–Fock in quadruple zeta, MP2's correlation extrapolated from triple and quadruple zeta (both by PySCF), and Psi4's DLPNO-CCSD(T) less its local MP2 in triple zeta, with its normal cut-offs, but for a tight one on pairs and looser ones on triples. The bases are jun-cc-pV(n+d)Z for H, B to F and Al to Cl, cc-pwCVnZ for the d block, and aug-cc-pwCVnZ less its highest diffuse shell for the heavier p block, with core potentials from Cu on. The d block's outer cores and the heavier p block's d shells are correlated, and other cores are frozen. On 14 small reactions of ours, the local approximation was 0.014 eV (0.6% of their mean size) from canonical CCSD(T) on average, and at most 0.04 eV (3%), and bound every complex a little too weakly.", "charges_and_bond_orders": "Charges, Wiberg's bond orders (both in intrinsic atomic orbitals) and frontier levels are ωB97M-V's in SMD. Atoms are numbered by their lines in that point's own structure, and angles are in degrees.", "free_energies": "A free energy adds to each method's energy the zero-point and thermal terms of a rigid rotor and harmonic oscillator, with Grimme's free-rotor entropy for soft modes, at 1 mol/L. Each state is the lowest arrangement that was found for it, with no symmetry number or entropy of conformers, so values are for one bond. Changes of conformer and of hydrogen bonds, the moves of protons away from an intermediate's centre or within the reactants' and products' complexes, and a metal's uptake of water are all taken to be fast.", "barriers_and_rates": "The barrier is the largest rise in free energy along the path, from the separate reactants, their complex, or any intermediate that is reached before that rise's top. B3LYP-D4, with estimated thermal terms, judges which minima off the path are so reached. But where such a minimum seemed deep enough to raise the barrier, and its way in lay within about 30 kJ/mol of that top, ωB97M-V at 25 °C settles it for all methods. Every method's barrier is along the path that is lowest by ωB97M-V, which needn't be its own lowest. Rates are Eyring's, with no tunnelling or recrossing. The continuum is that of pure water at 25 °C at every temperature, which is a rough stand-in for a hot or concentrated bath, and its own entropy is counted in the energy. Bringing molecules together costs a gas's entropy here, so a barrier from the separate reactants probably grows too fast with temperature, by roughly 15 kJ/mol in 100 K, and these rates give no reliable activation energy."}, "known_errors": "These calculations missed their check against measurements, in every method. On 31 measured rates of molecules in water, ωB97M-V's barriers are 13 kJ/mol (17%) off on average, which is over a hundredfold in rate. It orders 49 of 53 clearly different pairs of molecules' rates rightly, but its differences are about as far off as the measured ones are large. Against 19 etch rates of Si, Ge and their compounds, each taken as one site's barrier, it's 27 kJ/mol (30%) off, and orders only 16 of 21 clear pairs rightly, so it doesn't predict selectivities. Its 22 activation energies are 30 kJ/mol (51%) too low on average. No molecule tested an oxidation, fluoride's attack on Si, or any bond of Si or Ge but Si–O, and nothing tested HfO₂, ZrO₂, a low-k film or any III–V compound but AlN. For Si–N bonds, ωB97M-V's barriers are 38 kJ/mol (40%) too low on average against six etch rates of silicon nitride, and they wrongly make it faster than silica in dilute HF. In our own tests, three new searches in place of the one, with an earlier and less thorough way of following them up, moved 102 barriers by 4 kJ/mol (6%) on average, 13 of them by over 10, and by at most 26. Converging and vibrating the structures again in a triple-zeta basis on every atom moved 21 smaller cases' barriers by 1.2 kJ/mol (1.4%) on average, and by at most 4. The forces leave out the grid's response. Adding it, on a finer grid, moved 34 structures' free energies by 0.3 kJ/mol on average (0.4% of a typical barrier), and by at most 3.", "separate_reactants": {"about": "The zero of every level is the cluster alone at 1 mol/L, and the etchant together with its waters at 1 mol/L, each in the continuum. The etchant's waters are arranged as in a further search, for forms with fewer hydrogen bonds, whose softer vibrations lower the free energy. ", "cluster": {"centre": "Si4", "centre's_charge": 2.08, "centre's_neighbours": [{"atoms": "Si4–N2", "group": "N(C)(Si), which leaves", "length_ang": 1.668, "bond_order": 0.84, "charge": -1.05, "hydrogen_bonds_accepted": 0}, {"atoms": "Si4–F5", "group": "F", "length_ang": 1.59, "bond_order": 0.66, "charge": -0.57, "hydrogen_bonds_accepted": 0, "angle_from_the_leaving_atom": 112}, {"atoms": "Si4–F6", "group": "F", "length_ang": 1.596, "bond_order": 0.65, "charge": -0.57, "hydrogen_bonds_accepted": 0, "angle_from_the_leaving_atom": 114}, {"atoms": "Si4–F7", "group": "F", "length_ang": 1.596, "bond_order": 0.65, "charge": -0.57, "hydrogen_bonds_accepted": 0, "angle_from_the_leaving_atom": 114}], "highest_filled_eV": -10.039, "lowest_empty_eV": 0.793, "imaginary_modes_counted_as_real_per_cm": ["41i"]}, "etchant_with_its_waters": {"molecules": "HF₂⁻ + 3 H₂O", "highest_filled_eV": -11.33, "imaginary_modes_counted_as_real_per_cm": ["52i"]}}, "mechanism": "associative: the centre takes a new group, and the bond breaks afterwards", "lowest_path_found": [{"point": "the reactants' complex", "molecules": "Si₂CH₆NF₃ + HF₂⁻ + 3 H₂O", "free_energy_at_25_C_kJ_per_mol": {"ωB97M-V": 35.1, "PBE0-D3(BJ)": 37.5, "r²SCAN-D4": 29.4, "LC-ωPBE-D3(BJ)": 40.0, "ωB97M-V in C-PCM": 37.5}, "energy_without_thermal_terms_by_ωB97M-V_kJ_per_mol": -31.0, "centre": "Si4", "centre's_charge": 2.05, "centre's_neighbours": [{"atoms": "Si4–N2", "group": "N(C)(Si), which leaves", "length_ang": 1.669, "bond_order": 0.83, "charge": -1.05, "hydrogen_bonds_accepted": 0}, {"atoms": "Si4–F5", "group": "F", "length_ang": 1.595, "bond_order": 0.65, "charge": -0.57, "hydrogen_bonds_accepted": 0, "angle_from_the_leaving_atom": 117}, {"atoms": "Si4–F6", "group": "F", "length_ang": 1.602, "bond_order": 0.64, "charge": -0.58, "hydrogen_bonds_accepted": 0, "angle_from_the_leaving_atom": 111}, {"atoms": "Si4–F7", "group": "F", "length_ang": 1.589, "bond_order": 0.66, "charge": -0.56, "hydrogen_bonds_accepted": 0, "angle_from_the_leaving_atom": 113}]}, {"point": "saddle 1", "what": "Between the two ends of its descents, Si4–F9 forms.", "unstable_mode_per_cm": "44i", "that_mode_mostly_changes": ["Si4–F9"], "free_energy_at_25_C_kJ_per_mol": {"ωB97M-V": 37.9, "PBE0-D3(BJ)": 45.1, "r²SCAN-D4": 34.2, "LC-ωPBE-D3(BJ)": 47.6, "ωB97M-V in C-PCM": 37.8}, "energy_without_thermal_terms_by_ωB97M-V_kJ_per_mol": -32.0, "centre": "Si4", "centre's_charge": 2.03, "centre's_neighbours": [{"atoms": "Si4–N2", "group": "N(C)(Si), which leaves", "length_ang": 1.68, "bond_order": 0.83, "charge": -1.04, "hydrogen_bonds_accepted": 0}, {"atoms": "Si4–F5", "group": "F", "length_ang": 1.597, "bond_order": 0.65, "charge": -0.57, "hydrogen_bonds_accepted": 0, "angle_from_the_leaving_atom": 117}, {"atoms": "Si4–F6", "group": "F", "length_ang": 1.617, "bond_order": 0.61, "charge": -0.59, "hydrogen_bonds_accepted": 0, "angle_from_the_leaving_atom": 106}, {"atoms": "Si4–F7", "group": "F", "length_ang": 1.6, "bond_order": 0.64, "charge": -0.57, "hydrogen_bonds_accepted": 0, "angle_from_the_leaving_atom": 120}, {"atoms": "Si4–F9", "group": "F", "length_ang": 2.464, "bond_order": 0.12, "charge": -0.59, "hydrogen_bonds_accepted": 2, "angle_from_the_leaving_atom": 80}]}, {"point": "intermediate 1", "what": "an adduct", "molecules": "Si₂CH₆NF₄⁻ + HF + 3 H₂O", "free_energy_at_25_C_kJ_per_mol": {"ωB97M-V": -1.7, "PBE0-D3(BJ)": 1.0, "r²SCAN-D4": -6.4, "LC-ωPBE-D3(BJ)": 2.8, "ωB97M-V in C-PCM": -6.4}, "energy_without_thermal_terms_by_ωB97M-V_kJ_per_mol": -81.1, "centre": "Si4", "centre's_charge": 1.99, "centre's_neighbours": [{"atoms": "Si4–N2", "group": "N(C)(Si), which leaves", "length_ang": 1.74, "bond_order": 0.73, "charge": -1.03, "hydrogen_bonds_accepted": 1}, {"atoms": "Si4–F5", "group": "F", "length_ang": 1.706, "bond_order": 0.49, "charge": -0.63, "hydrogen_bonds_accepted": 0, "angle_from_the_leaving_atom": 90}, {"atoms": "Si4–F6", "group": "F", "length_ang": 1.708, "bond_order": 0.5, "charge": -0.61, "hydrogen_bonds_accepted": 1, "angle_from_the_leaving_atom": 94}, {"atoms": "Si4–F7", "group": "F", "length_ang": 1.641, "bond_order": 0.59, "charge": -0.6, "hydrogen_bonds_accepted": 0, "angle_from_the_leaving_atom": 123}, {"atoms": "Si4–F9", "group": "F", "length_ang": 1.641, "bond_order": 0.59, "charge": -0.6, "hydrogen_bonds_accepted": 0, "angle_from_the_leaving_atom": 122}]}, {"point": "saddle 2", "what": "Between the two ends of its descents, H19 moves from F9 to N2.", "unstable_mode_per_cm": "458i", "that_mode_mostly_changes": ["F9–H19", "N2–H19"], "free_energy_at_25_C_kJ_per_mol": {"ωB97M-V": 7.6, "PBE0-D3(BJ)": 10.7, "r²SCAN-D4": -1.5, "LC-ωPBE-D3(BJ)": 11.0, "ωB97M-V in C-PCM": 10.3}, "energy_without_thermal_terms_by_ωB97M-V_kJ_per_mol": -65.1, "centre": "Si4", "centre's_charge": 2.02, "centre's_neighbours": [{"atoms": "Si4–N2", "group": "NH(C)(Si), which leaves", "length_ang": 1.804, "bond_order": 0.61, "charge": -0.92, "hydrogen_bonds_accepted": 0}, {"atoms": "Si4–F5", "group": "F", "length_ang": 1.631, "bond_order": 0.61, "charge": -0.59, "hydrogen_bonds_accepted": 0, "angle_from_the_leaving_atom": 121}, {"atoms": "Si4–F6", "group": "F", "length_ang": 1.717, "bond_order": 0.47, "charge": -0.6, "hydrogen_bonds_accepted": 1, "angle_from_the_leaving_atom": 88}, {"atoms": "Si4–F7", "group": "F", "length_ang": 1.629, "bond_order": 0.61, "charge": -0.59, "hydrogen_bonds_accepted": 0, "angle_from_the_leaving_atom": 120}, {"atoms": "Si4–F8", "group": "F", "length_ang": 1.667, "bond_order": 0.55, "charge": -0.62, "hydrogen_bonds_accepted": 0, "angle_from_the_leaving_atom": 94}], "other_changing_bonds": [{"atoms": "N2–H19", "length_ang": 1.255, "bond_order": 0.45}, {"atoms": "F9–H19", "length_ang": 1.185, "bond_order": 0.36}]}, {"point": "intermediate 2", "what": "an adduct", "molecules": "Si₂CH₇NF₄ + F⁻ + 3 H₂O", "free_energy_at_25_C_kJ_per_mol": {"ωB97M-V": -16.6, "PBE0-D3(BJ)": -9.7, "r²SCAN-D4": -22.3, "LC-ωPBE-D3(BJ)": -13.9, "ωB97M-V in C-PCM": -4.4}, "energy_without_thermal_terms_by_ωB97M-V_kJ_per_mol": -94.8, "centre": "Si4", "centre's_charge": 2.05, "centre's_neighbours": [{"atoms": "Si4–N2", "group": "NH(C)(Si), which leaves", "length_ang": 1.929, "bond_order": 0.47, "charge": -0.81, "hydrogen_bonds_accepted": 0}, {"atoms": "Si4–F5", "group": "F", "length_ang": 1.623, "bond_order": 0.6, "charge": -0.59, "hydrogen_bonds_accepted": 0, "angle_from_the_leaving_atom": 89}, {"atoms": "Si4–F6", "group": "F", "length_ang": 1.66, "bond_order": 0.58, "charge": -0.62, "hydrogen_bonds_accepted": 0, "angle_from_the_leaving_atom": 178}, {"atoms": "Si4–F7", "group": "F", "length_ang": 1.63, "bond_order": 0.59, "charge": -0.58, "hydrogen_bonds_accepted": 0, "angle_from_the_leaving_atom": 87}, {"atoms": "Si4–F8", "group": "F", "length_ang": 1.622, "bond_order": 0.61, "charge": -0.59, "hydrogen_bonds_accepted": 0, "angle_from_the_leaving_atom": 89}], "imaginary_modes_counted_as_real_per_cm": ["35i"]}, {"point": "saddle 3", "what": "Between the two ends of its descents, Si4–O11 forms.", "unstable_mode_per_cm": "84i", "that_mode_mostly_changes": ["Si4–O11"], "free_energy_at_25_C_kJ_per_mol": {"ωB97M-V": -7.4, "PBE0-D3(BJ)": 2.5, "r²SCAN-D4": -13.1, "LC-ωPBE-D3(BJ)": -1.0, "ωB97M-V in C-PCM": 2.3}, "energy_without_thermal_terms_by_ωB97M-V_kJ_per_mol": -90.9, "centre": "Si4", "centre's_charge": 2.03, "centre's_neighbours": [{"atoms": "Si4–N2", "group": "NH(C)(Si), which leaves", "length_ang": 1.932, "bond_order": 0.48, "charge": -0.81, "hydrogen_bonds_accepted": 0}, {"atoms": "Si4–F5", "group": "F", "length_ang": 1.619, "bond_order": 0.6, "charge": -0.59, "hydrogen_bonds_accepted": 0, "angle_from_the_leaving_atom": 93}, {"atoms": "Si4–F6", "group": "F", "length_ang": 1.656, "bond_order": 0.58, "charge": -0.61, "hydrogen_bonds_accepted": 0, "angle_from_the_leaving_atom": 172}, {"atoms": "Si4–F7", "group": "F", "length_ang": 1.639, "bond_order": 0.57, "charge": -0.58, "hydrogen_bonds_accepted": 0, "angle_from_the_leaving_atom": 86}, {"atoms": "Si4–F8", "group": "F", "length_ang": 1.634, "bond_order": 0.59, "charge": -0.59, "hydrogen_bonds_accepted": 0, "angle_from_the_leaving_atom": 88}, {"atoms": "Si4–O11", "group": "OH₂", "length_ang": 3.105, "bond_order": 0.05, "charge": -0.83, "hydrogen_bonds_accepted": 0, "angle_from_the_leaving_atom": 85}]}, {"point": "intermediate 3", "what": "an adduct", "molecules": "Si₂CH₈NOF₄⁻ + HF + 2 H₂O", "free_energy_at_25_C_kJ_per_mol": {"ωB97M-V": -50.2, "PBE0-D3(BJ)": -39.4, "r²SCAN-D4": -56.3, "LC-ωPBE-D3(BJ)": -46.2, "ωB97M-V in C-PCM": -54.8}, "energy_without_thermal_terms_by_ωB97M-V_kJ_per_mol": -135.5, "centre": "Si4", "centre's_charge": 1.96, "centre's_neighbours": [{"atoms": "Si4–N2", "group": "NH(C)(Si), which leaves", "length_ang": 1.983, "bond_order": 0.42, "charge": -0.8, "hydrogen_bonds_accepted": 0}, {"atoms": "Si4–F5", "group": "F", "length_ang": 1.689, "bond_order": 0.5, "charge": -0.65, "hydrogen_bonds_accepted": 0, "angle_from_the_leaving_atom": 86}, {"atoms": "Si4–F6", "group": "F", "length_ang": 1.688, "bond_order": 0.51, "charge": -0.64, "hydrogen_bonds_accepted": 0, "angle_from_the_leaving_atom": 90}, {"atoms": "Si4–F7", "group": "F", "length_ang": 1.701, "bond_order": 0.5, "charge": -0.62, "hydrogen_bonds_accepted": 0, "angle_from_the_leaving_atom": 88}, {"atoms": "Si4–F8", "group": "F", "length_ang": 1.689, "bond_order": 0.53, "charge": -0.64, "hydrogen_bonds_accepted": 0, "angle_from_the_leaving_atom": 178}, {"atoms": "Si4–O11", "group": "OH₂", "length_ang": 1.799, "bond_order": 0.49, "charge": -0.79, "hydrogen_bonds_accepted": 0, "angle_from_the_leaving_atom": 88}]}, {"point": "saddle 4", "what": "Between the two ends of its descents, Si4–N2 breaks and H25 moves from O11 to F9.", "unstable_mode_per_cm": "66i", "that_mode_mostly_changes": ["N2–Si4"], "free_energy_at_25_C_kJ_per_mol": {"ωB97M-V": -25.5, "PBE0-D3(BJ)": -17.9, "r²SCAN-D4": -32.9, "LC-ωPBE-D3(BJ)": -17.0, "ωB97M-V in C-PCM": -28.3}, "energy_without_thermal_terms_by_ωB97M-V_kJ_per_mol": -103.0, "centre": "Si4", "centre's_charge": 2.04, "centre's_neighbours": [{"atoms": "Si4–N2", "group": "NH(C)(Si), which leaves", "length_ang": 3.134, "bond_order": 0.04, "charge": -0.85, "hydrogen_bonds_accepted": 0}, {"atoms": "Si4–F5", "group": "F", "length_ang": 1.682, "bond_order": 0.53, "charge": -0.64, "hydrogen_bonds_accepted": 0, "angle_from_the_leaving_atom": 83}, {"atoms": "Si4–F6", "group": "F", "length_ang": 1.681, "bond_order": 0.53, "charge": -0.64, "hydrogen_bonds_accepted": 0, "angle_from_the_leaving_atom": 89}, {"atoms": "Si4–F7", "group": "F", "length_ang": 1.636, "bond_order": 0.59, "charge": -0.61, "hydrogen_bonds_accepted": 0, "angle_from_the_leaving_atom": 177}, {"atoms": "Si4–F8", "group": "F", "length_ang": 1.648, "bond_order": 0.58, "charge": -0.61, "hydrogen_bonds_accepted": 0, "angle_from_the_leaving_atom": 73}, {"atoms": "Si4–O11", "group": "OH", "length_ang": 1.692, "bond_order": 0.64, "charge": -0.83, "hydrogen_bonds_accepted": 1, "angle_from_the_leaving_atom": 72}], "other_changing_bonds": [{"atoms": "F9–H25", "length_ang": 1.038, "bond_order": 0.52}, {"atoms": "O11–H25", "length_ang": 1.356, "bond_order": 0.29}]}, {"point": "the products' complex", "molecules": "SiHOF₄⁻ + SiCH₈N⁺ + F⁻ + 2 H₂O", "free_energy_at_25_C_kJ_per_mol": {"ωB97M-V": -54.6, "PBE0-D3(BJ)": -53.1, "r²SCAN-D4": -63.5, "LC-ωPBE-D3(BJ)": -54.0, "ωB97M-V in C-PCM": -55.3}, "energy_without_thermal_terms_by_ωB97M-V_kJ_per_mol": -136.0, "centre": "Si4", "centre's_charge": 2.04, "centre's_neighbours": [{"atoms": "Si4–N2", "group": "NH₂(C)(Si), which leaves", "length_ang": 3.944, "bond_order": 0, "charge": -0.66, "hydrogen_bonds_accepted": 0}, {"atoms": "Si4–F5", "group": "F", "length_ang": 1.693, "bond_order": 0.51, "charge": -0.65, "hydrogen_bonds_accepted": 0}, {"atoms": "Si4–F6", "group": "F", "length_ang": 1.699, "bond_order": 0.52, "charge": -0.65, "hydrogen_bonds_accepted": 0}, {"atoms": "Si4–F7", "group": "F", "length_ang": 1.643, "bond_order": 0.58, "charge": -0.61, "hydrogen_bonds_accepted": 0}, {"atoms": "Si4–F8", "group": "F", "length_ang": 1.641, "bond_order": 0.59, "charge": -0.61, "hydrogen_bonds_accepted": 0}, {"atoms": "Si4–O11", "group": "OH", "length_ang": 1.655, "bond_order": 0.72, "charge": -0.92, "hydrogen_bonds_accepted": 1}], "imaginary_modes_counted_as_real_per_cm": ["15i"]}], "barrier": {"at_25_C_kJ_per_mol": {"ωB97M-V": 37.9, "PBE0-D3(BJ)": 45.1, "r²SCAN-D4": 34.2, "LC-ωPBE-D3(BJ)": 47.6, "ωB97M-V in C-PCM": 37.8}, "range_over_the_methods_kJ_per_mol": 13.4, "that_range_as_percent_of_ωB97M-V's_barrier": 35, "by_ωB97M-V_it_runs": "from the separate reactants to saddle 1", "its_parts_by_ωB97M-V_kJ_per_mol": {"energy_in_a_vacuum": -67.2, "the_continuum": 35.2, "zero_point_energy": 9.1, "thermal_enthalpy": -3.8, "minus_T_times_entropy": 64.6}, "the_same_rise_by_the_structures'_B3LYP-D4_kJ_per_mol": 44.6}, "rates": [{"celsius": 25, "barrier_by_ωB97M-V_kJ_per_mol": 37.9, "log10_of_the_rate_per_second_with_1_mol_per_L_of_etchant": {"ωB97M-V": 6.1, "PBE0-D3(BJ)": 4.9, "r²SCAN-D4": 6.8, "LC-ωPBE-D3(BJ)": 4.5, "ωB97M-V in C-PCM": 6.2}, "log10_of_the_dilute_rate_constant_from_the_separate_reactants_by_ωB97M-V_L_per_mol_s": 6.1}, {"celsius": 80, "barrier_by_ωB97M-V_kJ_per_mol": 49.5, "log10_of_the_rate_per_second_with_1_mol_per_L_of_etchant": {"ωB97M-V": 5.6, "PBE0-D3(BJ)": 4.5, "r²SCAN-D4": 6.1, "LC-ωPBE-D3(BJ)": 4.1, "ωB97M-V in C-PCM": 5.6}}], "another_path": {"mechanism": "associative: the centre takes a new group, and the bond breaks afterwards", "points": ["the reactants' complex", {"point": "saddle 5", "what": "Between the two ends of its descents, Si4–O11 forms and H20 moves from F8 to F9.", "unstable_mode_per_cm": "48i", "that_mode_mostly_changes": ["Si4–O11"], "free_energy_at_25_C_kJ_per_mol": {"ωB97M-V": 49.6, "PBE0-D3(BJ)": 52.6, "r²SCAN-D4": 45.1, "LC-ωPBE-D3(BJ)": 55.3, "ωB97M-V in C-PCM": 44.2}, "energy_without_thermal_terms_by_ωB97M-V_kJ_per_mol": -23.8, "centre": "Si4", "centre's_charge": 2.03, "centre's_neighbours": [{"atoms": "Si4–N2", "group": "N(C)(Si), which leaves", "length_ang": 1.683, "bond_order": 0.81, "charge": -1.04, "hydrogen_bonds_accepted": 0}, {"atoms": "Si4–F5", "group": "F", "length_ang": 1.602, "bond_order": 0.64, "charge": -0.57, "hydrogen_bonds_accepted": 0, "angle_from_the_leaving_atom": 120}, {"atoms": "Si4–F6", "group": "F", "length_ang": 1.596, "bond_order": 0.65, "charge": -0.57, "hydrogen_bonds_accepted": 0, "angle_from_the_leaving_atom": 117}, {"atoms": "Si4–F7", "group": "F", "length_ang": 1.621, "bond_order": 0.61, "charge": -0.59, "hydrogen_bonds_accepted": 0, "angle_from_the_leaving_atom": 106}, {"atoms": "Si4–O11", "group": "OH₂", "length_ang": 2.544, "bond_order": 0.13, "charge": -0.79, "hydrogen_bonds_accepted": 0, "angle_from_the_leaving_atom": 82}], "other_changing_bonds": [{"atoms": "F8–H20", "length_ang": 1.142, "bond_order": 0.41}, {"atoms": "F9–H20", "length_ang": 1.142, "bond_order": 0.41}]}, {"point": "intermediate 4", "what": "an adduct", "molecules": "Si₂CH₈NOF₃ + HF₂⁻ + 2 H₂O", "free_energy_at_25_C_kJ_per_mol": {"ωB97M-V": 22.7, "PBE0-D3(BJ)": 18.4, "r²SCAN-D4": 10.1, "LC-ωPBE-D3(BJ)": 20.9, "ωB97M-V in C-PCM": 16.0}, "energy_without_thermal_terms_by_ωB97M-V_kJ_per_mol": -51.2, "centre": "Si4", "centre's_charge": 1.97, "centre's_neighbours": [{"atoms": "Si4–N2", "group": "N(C)(Si), which leaves", "length_ang": 1.724, "bond_order": 0.76, "charge": -1.03, "hydrogen_bonds_accepted": 0}, {"atoms": "Si4–F5", "group": "F", "length_ang": 1.682, "bond_order": 0.52, "charge": -0.64, "hydrogen_bonds_accepted": 0, "angle_from_the_leaving_atom": 96}, {"atoms": "Si4–F6", "group": "F", "length_ang": 1.706, "bond_order": 0.48, "charge": -0.63, "hydrogen_bonds_accepted": 0, "angle_from_the_leaving_atom": 91}, {"atoms": "Si4–F7", "group": "F", "length_ang": 1.644, "bond_order": 0.59, "charge": -0.6, "hydrogen_bonds_accepted": 0, "angle_from_the_leaving_atom": 121}, {"atoms": "Si4–O11", "group": "OH₂", "length_ang": 1.733, "bond_order": 0.56, "charge": -0.73, "hydrogen_bonds_accepted": 0, "angle_from_the_leaving_atom": 124}]}, {"point": "saddle 6", "what": "Between the two ends of its descents, H19 moves from F8 to F9, H20 moves from O10 to O11 and H24 moves from O12 to O10.", "unstable_mode_per_cm": "384i", "that_mode_mostly_changes": ["O12–H24", "O10–H24"], "free_energy_at_25_C_kJ_per_mol": {"ωB97M-V": 34.6, "PBE0-D3(BJ)": 29.7, "r²SCAN-D4": 16.6, "LC-ωPBE-D3(BJ)": 33.1, "ωB97M-V in C-PCM": 35.3}, "energy_without_thermal_terms_by_ωB97M-V_kJ_per_mol": -45.5, "centre": "Si4", "centre's_charge": 1.95, "centre's_neighbours": [{"atoms": "Si4–N2", "group": "N(C)(Si), which leaves", "length_ang": 1.745, "bond_order": 0.72, "charge": -1.02, "hydrogen_bonds_accepted": 1}, {"atoms": "Si4–F5", "group": "F", "length_ang": 1.689, "bond_order": 0.51, "charge": -0.64, "hydrogen_bonds_accepted": 0, "angle_from_the_leaving_atom": 95}, {"atoms": "Si4–F6", "group": "F", "length_ang": 1.645, "bond_order": 0.59, "charge": -0.6, "hydrogen_bonds_accepted": 0, "angle_from_the_leaving_atom": 121}, {"atoms": "Si4–F7", "group": "F", "length_ang": 1.714, "bond_order": 0.48, "charge": -0.63, "hydrogen_bonds_accepted": 0, "angle_from_the_leaving_atom": 90}, {"atoms": "Si4–O12", "group": "OH", "length_ang": 1.71, "bond_order": 0.61, "charge": -0.81, "hydrogen_bonds_accepted": 1, "angle_from_the_leaving_atom": 121}], "other_changing_bonds": [{"atoms": "F8–H19", "length_ang": 1.116, "bond_order": 0.43}, {"atoms": "F9–H19", "length_ang": 1.172, "bond_order": 0.38}, {"atoms": "O10–H20", "length_ang": 1.026, "bond_order": 0.66}, {"atoms": "O10–H24", "length_ang": 1.153, "bond_order": 0.47}, {"atoms": "O11–H20", "length_ang": 1.571, "bond_order": 0.18}, {"atoms": "O12–H24", "length_ang": 1.275, "bond_order": 0.35}]}, {"point": "intermediate 5", "what": "an adduct", "molecules": "Si₂CH₇NOF₃⁻ + 2 HF + 2 H₂O", "free_energy_at_25_C_kJ_per_mol": {"ωB97M-V": 16.7, "PBE0-D3(BJ)": 15.3, "r²SCAN-D4": 7.7, "LC-ωPBE-D3(BJ)": 18.0, "ωB97M-V in C-PCM": 9.1}, "energy_without_thermal_terms_by_ωB97M-V_kJ_per_mol": -54.2, "centre": "Si4", "centre's_charge": 1.96, "centre's_neighbours": [{"atoms": "Si4–N2", "group": "N(C)(Si), which leaves", "length_ang": 1.732, "bond_order": 0.74, "charge": -1.03, "hydrogen_bonds_accepted": 0}, {"atoms": "Si4–F5", "group": "F", "length_ang": 1.652, "bond_order": 0.58, "charge": -0.61, "hydrogen_bonds_accepted": 0, "angle_from_the_leaving_atom": 120}, {"atoms": "Si4–F6", "group": "F", "length_ang": 1.725, "bond_order": 0.47, "charge": -0.64, "hydrogen_bonds_accepted": 0, "angle_from_the_leaving_atom": 90}, {"atoms": "Si4–F7", "group": "F", "length_ang": 1.69, "bond_order": 0.51, "charge": -0.65, "hydrogen_bonds_accepted": 0, "angle_from_the_leaving_atom": 95}, {"atoms": "Si4–O11", "group": "OH", "length_ang": 1.698, "bond_order": 0.63, "charge": -0.82, "hydrogen_bonds_accepted": 1, "angle_from_the_leaving_atom": 124}], "imaginary_modes_counted_as_real_per_cm": ["17i"]}, {"point": "saddle 7", "what": "Between the two ends of its descents, H19 moves from F9 to F8 and H21 moves from O11 to N2.", "unstable_mode_per_cm": "865i", "that_mode_mostly_changes": ["N2–H21", "O11–H21"], "free_energy_at_25_C_kJ_per_mol": {"ωB97M-V": 29.5, "PBE0-D3(BJ)": 23.7, "r²SCAN-D4": 10.1, "LC-ωPBE-D3(BJ)": 27.3, "ωB97M-V in C-PCM": 27.2}, "energy_without_thermal_terms_by_ωB97M-V_kJ_per_mol": -51.5, "centre": "Si4", "centre's_charge": 1.96, "centre's_neighbours": [{"atoms": "Si4–N2", "group": "N(C)(Si), which leaves", "length_ang": 1.809, "bond_order": 0.61, "charge": -0.94, "hydrogen_bonds_accepted": 1}, {"atoms": "Si4–F5", "group": "F", "length_ang": 1.683, "bond_order": 0.52, "charge": -0.64, "hydrogen_bonds_accepted": 0, "angle_from_the_leaving_atom": 93}, {"atoms": "Si4–F6", "group": "F", "length_ang": 1.643, "bond_order": 0.6, "charge": -0.6, "hydrogen_bonds_accepted": 0, "angle_from_the_leaving_atom": 119}, {"atoms": "Si4–F7", "group": "F", "length_ang": 1.72, "bond_order": 0.47, "charge": -0.63, "hydrogen_bonds_accepted": 0, "angle_from_the_leaving_atom": 87}, {"atoms": "Si4–O12", "group": "OH", "length_ang": 1.666, "bond_order": 0.72, "charge": -0.9, "hydrogen_bonds_accepted": 1, "angle_from_the_leaving_atom": 120}], "other_changing_bonds": [{"atoms": "N2–H21", "length_ang": 1.365, "bond_order": 0.36}, {"atoms": "F8–H19", "length_ang": 1.217, "bond_order": 0.34}, {"atoms": "F9–H19", "length_ang": 1.08, "bond_order": 0.47}, {"atoms": "O11–H21", "length_ang": 1.174, "bond_order": 0.47}]}, {"point": "intermediate 6", "what": "an adduct", "molecules": "Si₂CH₈NOF₃ + HF₂⁻ + 2 H₂O", "free_energy_at_25_C_kJ_per_mol": {"ωB97M-V": -11.2, "PBE0-D3(BJ)": -8.5, "r²SCAN-D4": -19.1, "LC-ωPBE-D3(BJ)": -10.7, "ωB97M-V in C-PCM": -16.3}, "energy_without_thermal_terms_by_ωB97M-V_kJ_per_mol": -91.3, "centre": "Si4", "centre's_charge": 1.99, "centre's_neighbours": [{"atoms": "Si4–N2", "group": "NH(C)(Si), which leaves", "length_ang": 1.966, "bond_order": 0.43, "charge": -0.81, "hydrogen_bonds_accepted": 0}, {"atoms": "Si4–F5", "group": "F", "length_ang": 1.678, "bond_order": 0.55, "charge": -0.63, "hydrogen_bonds_accepted": 0, "angle_from_the_leaving_atom": 178}, {"atoms": "Si4–F6", "group": "F", "length_ang": 1.633, "bond_order": 0.59, "charge": -0.6, "hydrogen_bonds_accepted": 0, "angle_from_the_leaving_atom": 88}, {"atoms": "Si4–F7", "group": "F", "length_ang": 1.633, "bond_order": 0.59, "charge": -0.6, "hydrogen_bonds_accepted": 0, "angle_from_the_leaving_atom": 88}, {"atoms": "Si4–O10", "group": "OH", "length_ang": 1.637, "bond_order": 0.76, "charge": -0.92, "hydrogen_bonds_accepted": 0, "angle_from_the_leaving_atom": 86}]}, {"point": "saddle 8", "what": "Between the two ends of its descents, Si4–F8 forms and H19 moves from F8 to F9.", "unstable_mode_per_cm": "90i", "that_mode_mostly_changes": ["Si4–F8"], "free_energy_at_25_C_kJ_per_mol": {"ωB97M-V": 9.2, "PBE0-D3(BJ)": 18.6, "r²SCAN-D4": 3.6, "LC-ωPBE-D3(BJ)": 15.6, "ωB97M-V in C-PCM": 5.4}, "energy_without_thermal_terms_by_ωB97M-V_kJ_per_mol": -75.4, "centre": "Si4", "centre's_charge": 1.97, "centre's_neighbours": [{"atoms": "Si4–N2", "group": "NH(C)(Si), which leaves", "length_ang": 1.962, "bond_order": 0.44, "charge": -0.79, "hydrogen_bonds_accepted": 0}, {"atoms": "Si4–F5", "group": "F", "length_ang": 1.654, "bond_order": 0.57, "charge": -0.61, "hydrogen_bonds_accepted": 0, "angle_from_the_leaving_atom": 86}, {"atoms": "Si4–F6", "group": "F", "length_ang": 1.64, "bond_order": 0.57, "charge": -0.61, "hydrogen_bonds_accepted": 0, "angle_from_the_leaving_atom": 94}, {"atoms": "Si4–F7", "group": "F", "length_ang": 1.672, "bond_order": 0.56, "charge": -0.62, "hydrogen_bonds_accepted": 0, "angle_from_the_leaving_atom": 169}, {"atoms": "Si4–F8", "group": "F", "length_ang": 2.563, "bond_order": 0.11, "charge": -0.6, "hydrogen_bonds_accepted": 2, "angle_from_the_leaving_atom": 85}, {"atoms": "Si4–O10", "group": "OH", "length_ang": 1.66, "bond_order": 0.7, "charge": -0.91, "hydrogen_bonds_accepted": 0, "angle_from_the_leaving_atom": 86}], "other_changing_bonds": [{"atoms": "F8–H19", "length_ang": 1.204, "bond_order": 0.35}, {"atoms": "F9–H19", "length_ang": 1.088, "bond_order": 0.46}]}, {"point": "intermediate 7", "what": "an adduct", "molecules": "Si₂CH₈NOF₄⁻ + HF + 2 H₂O", "free_energy_at_25_C_kJ_per_mol": {"ωB97M-V": -50.5, "PBE0-D3(BJ)": -38.7, "r²SCAN-D4": -55.2, "LC-ωPBE-D3(BJ)": -44.5, "ωB97M-V in C-PCM": -50.3}, "energy_without_thermal_terms_by_ωB97M-V_kJ_per_mol": -141.8, "centre": "Si4", "centre's_charge": 1.96, "centre's_neighbours": [{"atoms": "Si4–N2", "group": "NH(C)(Si), which leaves", "length_ang": 1.998, "bond_order": 0.41, "charge": -0.79, "hydrogen_bonds_accepted": 0}, {"atoms": "Si4–F5", "group": "F", "length_ang": 1.687, "bond_order": 0.53, "charge": -0.64, "hydrogen_bonds_accepted": 0, "angle_from_the_leaving_atom": 177}, {"atoms": "Si4–F6", "group": "F", "length_ang": 1.709, "bond_order": 0.48, "charge": -0.62, "hydrogen_bonds_accepted": 1, "angle_from_the_leaving_atom": 87}, {"atoms": "Si4–F7", "group": "F", "length_ang": 1.702, "bond_order": 0.5, "charge": -0.62, "hydrogen_bonds_accepted": 0, "angle_from_the_leaving_atom": 87}, {"atoms": "Si4–F8", "group": "F", "length_ang": 1.687, "bond_order": 0.51, "charge": -0.64, "hydrogen_bonds_accepted": 0, "angle_from_the_leaving_atom": 90}, {"atoms": "Si4–O11", "group": "OH", "length_ang": 1.774, "bond_order": 0.52, "charge": -0.81, "hydrogen_bonds_accepted": 1, "angle_from_the_leaving_atom": 89}]}, {"point": "saddle 9", "what": "Between the two ends of its descents, H21 moves from O11 to O12 and H22 moves from F9 to O11.", "unstable_mode_per_cm": "603i", "that_mode_mostly_changes": ["O12–H21", "O11–H21"], "free_energy_at_25_C_kJ_per_mol": {"ωB97M-V": -32.7, "PBE0-D3(BJ)": -27.1, "r²SCAN-D4": -45.8, "LC-ωPBE-D3(BJ)": -32.9, "ωB97M-V in C-PCM": -35.5}, "energy_without_thermal_terms_by_ωB97M-V_kJ_per_mol": -116.5, "centre": "Si4", "centre's_charge": 1.96, "centre's_neighbours": [{"atoms": "Si4–N2", "group": "NH(C)(Si), which leaves", "length_ang": 1.98, "bond_order": 0.42, "charge": -0.8, "hydrogen_bonds_accepted": 0}, {"atoms": "Si4–F5", "group": "F", "length_ang": 1.704, "bond_order": 0.49, "charge": -0.63, "hydrogen_bonds_accepted": 0, "angle_from_the_leaving_atom": 89}, {"atoms": "Si4–F6", "group": "F", "length_ang": 1.683, "bond_order": 0.53, "charge": -0.64, "hydrogen_bonds_accepted": 0, "angle_from_the_leaving_atom": 90}, {"atoms": "Si4–F7", "group": "F", "length_ang": 1.689, "bond_order": 0.53, "charge": -0.64, "hydrogen_bonds_accepted": 0, "angle_from_the_leaving_atom": 178}, {"atoms": "Si4–F8", "group": "F", "length_ang": 1.685, "bond_order": 0.51, "charge": -0.65, "hydrogen_bonds_accepted": 0, "angle_from_the_leaving_atom": 87}, {"atoms": "Si4–O12", "group": "OH₂", "length_ang": 1.81, "bond_order": 0.47, "charge": -0.78, "hydrogen_bonds_accepted": 0, "angle_from_the_leaving_atom": 87}], "other_changing_bonds": [{"atoms": "F9–H22", "length_ang": 1.319, "bond_order": 0.27}, {"atoms": "O11–H21", "length_ang": 1.208, "bond_order": 0.42}, {"atoms": "O11–H22", "length_ang": 1.077, "bond_order": 0.57}, {"atoms": "O12–H21", "length_ang": 1.203, "bond_order": 0.42}]}, "intermediate 3", "saddle 4", "the products' complex"], "barrier_at_25_C_kJ_per_mol": {"ωB97M-V": 49.6, "PBE0-D3(BJ)": 52.6, "r²SCAN-D4": 45.1, "LC-ωPBE-D3(BJ)": 55.3, "ωB97M-V in C-PCM": 44.2}}, "net_reaction": {"about": "That bond's reaction with the neutral reagent, between separate molecules in the continuum with no explicit water, each at 1 mol/L but for water, which is pure. Against eight measured equilibria, ωB97M-V's net reactions are 28 kJ/mol (109%) too favourable for the four in which HF replaces a borate's OH, and 6 (47%) off on average for the rest. Against the NBS tables (Wagman et al., J. Phys. Chem. Ref. Data 11, Suppl. 2, 1982), ωB97M-V in SMD hydrates a lone HF 14 kJ/mol (43%) too weakly, and a water 4 kJ/mol (16%) too strongly, which by itself makes the side with HF too high.", "smiles": "CN([SiH3])[Si](F)(F)F + F >> CN[SiH3] + F[Si](F)(F)F", "free_energy_at_25_C_kJ_per_mol": {"ωB97M-V": -46.4, "PBE0-D3(BJ)": -44.9, "r²SCAN-D4": -53.7, "LC-ωPBE-D3(BJ)": -40.8, "CCSD(T)": -49.1, "ωB97M-V in C-PCM": -47.5}, "energy_without_thermal_terms_by_ωB97M-V_kJ_per_mol": -39.8}, "other_saddles_or_held_points": {"about": "These are the structures' own B3LYP-D4 energies, with no thermal terms, above the reactants' complex. None is on the paths above.", "list": [{"between": ["the products' complex", "an adduct"], "is_a_saddle": false, "energy_kJ_per_mol": -63.6, "changing_bonds_ang": ["N–Si 3.42"]}, {"between": ["the products' complex", "intermediate 7"], "is_a_saddle": true, "energy_kJ_per_mol": -57.2, "changing_bonds_ang": ["N–Si 3.16"]}, {"between": ["intermediate 6", "an adduct"], "is_a_saddle": true, "energy_kJ_per_mol": -36.6, "changing_bonds_ang": ["Si–O 2.78"]}, {"between": ["intermediate 2", "an adduct"], "is_a_saddle": true, "energy_kJ_per_mol": -30.3, "changing_bonds_ang": ["Si–F 2.93"]}, {"between": ["the reactants' complex", "intermediate 5"], "is_a_saddle": true, "energy_kJ_per_mol": 21.5, "changing_bonds_ang": ["Si–O 2.37", "F–H 1.42", "O–H 1.04"]}]}, "starts_in_the_search": 8536, "series": ["SiF₃ bound to N, in which what changes is the group that leaves", "SiF₃–N(CH₃)SiH₃ with each etchant"], "structures_ang": {"the separate cluster": ["C -1.353 0.656 0.181", "N -0.019 0.011 0.010", "Si -0.064 -1.635 -0.594", "Si 1.324 0.924 0.390", "F 2.676 0.118 0.168", "F 1.345 1.439 1.900", "F 1.455 2.268 -0.460", "H -1.980 0.064 0.866", "H -1.257 1.666 0.606", "H -1.867 0.746 -0.789", "H -0.738 -1.652 -1.915", "H -0.845 -2.475 0.345", "H 1.324 -2.130 -0.708"], "the reactants' complex": ["C 1.448 -0.382 -2.392", "N 0.451 -1.124 -1.572", "Si -1.106 -1.368 -2.339", "Si 0.891 -1.558 -0.022", "F 1.150 -0.368 1.007", "F 2.304 -2.312 -0.016", "F -0.123 -2.574 0.661", "F -1.879 -0.365 2.673", "F -1.742 -0.145 0.404", "O -0.641 2.146 -0.363", "O 0.671 3.006 1.972", "O 0.035 1.046 3.893", "H 1.640 -0.912 -3.337", "H 2.407 -0.282 -1.863", "H 1.088 0.634 -2.624", "H -1.915 -2.308 -1.540", "H -1.814 -0.083 -2.543", "H -0.837 -1.950 -3.680", "H 0.227 2.701 1.150", "H -1.812 -0.262 1.558", "H 0.011 1.930 -1.046", "H -0.659 0.491 3.462", "H -1.043 1.278 -0.113", "H 0.783 0.446 4.030", "H 0.465 2.314 2.639"], "saddle 1": ["C 0.111 1.957 2.692", "N -0.574 1.079 1.704", "Si -1.472 -0.259 2.399", "Si -0.479 1.470 0.072", "F -1.793 1.255 -0.810", "F -0.318 3.078 0.010", "F 0.806 1.052 -0.785", "F 1.363 -2.038 0.198", "F -0.680 -0.980 -0.081", "O 2.953 -1.326 -1.907", "O -1.410 -1.447 -2.597", "O 1.010 -0.847 -3.904", "H -0.606 2.609 3.216", "H 0.640 1.348 3.441", "H 0.862 2.594 2.205", "H -0.646 -1.467 2.635", "H -2.687 -0.583 1.624", "H -1.898 0.235 3.736", "H 0.441 -1.558 0.083", "H 3.397 -0.500 -1.664", "H 2.423 -1.568 -1.116", "H -2.093 -0.799 -2.827", "H -1.195 -1.261 -1.652", "H 0.156 -1.047 -3.459", "H 1.691 -0.999 -3.213"], "intermediate 1": ["C -1.493 -1.236 -0.674", "N -0.080 -1.062 -1.088", "Si 0.801 -2.516 -1.536", "Si 0.522 0.466 -1.664", "F 2.039 -0.252 -1.973", "F -0.954 1.283 -1.397", "F 0.444 0.919 -3.239", "F 2.059 2.983 2.672", "F 1.259 1.540 -0.666", "O 0.127 1.526 2.669", "O -1.773 2.415 0.934", "O 0.841 -0.923 1.725", "H -1.777 -0.487 0.077", "H -2.190 -1.151 -1.523", "H -1.632 -2.228 -0.221", "H 2.074 -2.682 -0.795", "H 1.068 -2.628 -2.992", "H -0.079 -3.654 -1.161", "H 1.249 2.368 2.654", "H 0.373 0.627 2.327", "H -0.566 1.868 2.046", "H -1.495 2.041 0.072", "H -1.724 3.376 0.818", "H 0.328 -1.624 2.156", "H 0.579 -0.968 0.778"], "saddle 2": ["C 2.296 -1.248 0.777", "N 1.053 -0.970 -0.016", "Si 1.286 -1.266 -1.787", "Si -0.525 -1.536 0.649", "F -1.588 -0.484 1.298", "F -1.216 -1.202 -0.887", "F -0.962 -3.095 0.470", "F 0.094 -1.853 2.163", "F 0.939 1.464 0.100", "O -2.171 1.218 -1.875", "O -2.911 2.779 0.355", "O -0.574 2.658 1.922", "H 3.151 -0.763 0.289", "H 2.491 -2.328 0.845", "H 2.191 -0.841 1.788", "H 0.592 -0.233 -2.576", "H 0.842 -2.629 -2.146", "H 2.745 -1.154 -2.007", "H 0.962 0.281 0.038", "H -1.405 1.625 -2.309", "H -1.833 0.367 -1.535", "H -2.119 2.751 0.937", "H -2.657 2.239 -0.425", "H -0.695 2.032 2.651", "H 0.014 2.188 1.280"], "intermediate 2": ["C -1.037 -1.154 0.993", "N -0.538 0.218 0.655", "Si -1.898 1.376 0.304", "Si 0.786 0.894 1.885", "F -0.243 0.629 3.112", "F 1.933 1.515 2.911", "F 0.720 2.295 1.056", "F 1.776 -0.305 1.423", "F 0.718 -0.054 -1.715", "O 1.567 -2.511 -1.263", "O 2.919 1.357 -1.425", "O -1.588 -0.634 -2.849", "H -1.553 -1.584 0.125", "H -0.191 -1.800 1.260", "H -1.732 -1.106 1.841", "H -2.214 2.103 1.550", "H -1.456 2.286 -0.767", "H -3.050 0.559 -0.125", "H 1.110 -2.781 -0.453", "H 1.248 -1.588 -1.428", "H -0.016 0.124 -0.257", "H -0.707 -0.420 -2.450", "H 3.366 0.974 -0.655", "H -2.012 -1.215 -2.201", "H 2.093 0.819 -1.528"], "saddle 3": ["C -0.914 -1.038 1.231", "N -0.293 0.211 0.677", "Si -1.491 1.582 0.645", "Si 1.421 0.647 1.455", "F 0.852 0.511 2.965", "F 2.962 1.062 1.900", "F 1.176 2.167 0.892", "F 1.958 -0.799 0.917", "F 0.122 -0.281 -1.967", "O 1.164 -2.632 -1.349", "O 2.381 0.969 -1.480", "O -2.437 -0.707 -2.383", "H -0.162 -1.832 1.291", "H -1.314 -0.844 2.235", "H -1.730 -1.367 0.574", "H -1.460 2.255 1.957", "H -1.150 2.483 -0.470", "H -2.812 0.958 0.425", "H 1.557 -2.412 -0.491", "H 0.755 -1.777 -1.633", "H -0.094 0.008 -0.337", "H -2.755 -1.063 -1.540", "H 1.537 0.536 -1.762", "H -1.468 -0.553 -2.237", "H 2.193 1.917 -1.514"], "intermediate 3": ["C 1.668 1.454 -0.307", "N 0.332 0.882 -0.644", "Si -0.152 1.334 -2.322", "Si -1.106 1.109 0.702", "F -1.749 -0.331 0.097", "F -0.350 2.501 1.284", "F -1.965 2.020 -0.449", "F -2.362 1.260 1.822", "F -0.789 -1.929 2.743", "O 0.882 -1.940 -1.081", "O -0.117 0.126 1.840", "O -0.382 -3.599 0.713", "H 2.427 1.089 -1.016", "H 1.955 1.147 0.705", "H 1.635 2.550 -0.350", "H -0.254 2.802 -2.422", "H -1.385 0.630 -2.713", "H 0.962 0.876 -3.190", "H 0.470 -0.148 -0.677", "H 1.829 -2.117 -0.985", "H 0.442 -2.551 -0.439", "H -0.485 -0.928 2.307", "H 0.323 0.649 2.526", "H -0.583 -3.018 1.488", "H -1.248 -3.869 0.370"], "saddle 4": ["C -0.364 -1.490 1.861", "N -0.759 -0.763 0.657", "Si -2.409 -0.463 0.267", "Si 0.580 2.036 1.092", "F -0.693 2.560 0.124", "F 1.749 1.292 2.042", "F 1.200 3.537 1.291", "F -0.494 1.820 2.322", "F 2.708 -0.622 -0.326", "O 1.073 -1.698 -2.275", "O 1.298 1.308 -0.256", "O 0.078 0.851 -2.610", "H 0.704 -1.331 2.074", "H -0.931 -1.114 2.728", "H -0.540 -2.581 1.796", "H -2.458 0.225 -1.045", "H -3.032 0.377 1.320", "H -3.250 -1.696 0.164", "H -0.887 0.820 -2.521", "H 1.571 -2.072 -3.018", "H 1.751 -1.446 -1.612", "H 0.365 -0.095 -2.595", "H 0.773 1.278 -1.100", "H -0.150 -0.961 -0.135", "H 2.118 0.227 -0.246"], "the products' complex": ["C -1.698 0.264 1.988", "N -0.720 -0.094 0.924", "Si 0.799 -0.936 1.463", "Si 1.761 2.497 -0.718", "F 1.368 3.057 0.831", "F 2.225 1.968 -2.264", "F 3.012 1.649 -0.075", "F 2.068 4.041 -1.179", "F -1.695 -1.503 -1.051", "O -0.519 -3.813 -0.751", "O 0.257 1.819 -0.852", "O -0.514 0.063 -2.755", "H -1.230 0.945 2.711", "H -2.563 0.758 1.527", "H -2.030 -0.647 2.503", "H 1.480 -0.018 2.397", "H 0.368 -2.181 2.126", "H 1.579 -1.181 0.237", "H -0.984 -2.941 -0.862", "H -1.191 -0.694 0.173", "H -0.654 -4.047 0.179", "H -0.436 0.762 0.391", "H 0.213 -0.436 -3.157", "H -0.967 -0.583 -2.140", "H 0.072 1.252 -1.647"], "saddle 5": ["C 1.614 -2.158 0.979", "N 1.408 -1.350 -0.252", "Si 2.741 -0.312 -0.703", "Si -0.096 -1.434 -1.001", "F -1.408 -0.992 -0.196", "F -0.170 -0.985 -2.531", "F -0.436 -3.013 -1.138", "F -2.512 1.231 2.322", "F -3.794 1.448 0.445", "O -2.394 1.883 -1.771", "O 0.105 1.101 -0.911", "O 0.098 1.376 1.844", "H 2.579 -2.687 0.936", "H 0.826 -2.915 1.094", "H 1.604 -1.520 1.879", "H 3.975 -1.123 -0.546", "H 2.602 0.113 -2.111", "H 2.868 0.870 0.185", "H -0.762 1.440 -1.238", "H -3.154 1.337 1.383", "H -2.486 2.823 -1.987", "H -0.863 1.291 2.061", "H -2.943 1.750 -0.958", "H 0.499 0.550 2.154", "H 0.099 1.277 0.060"], "intermediate 4": ["C 1.025 -2.334 -1.981", "N 1.353 -1.695 -0.691", "Si 3.007 -1.244 -0.380", "Si 0.140 -1.378 0.492", "F -1.148 -1.915 -0.448", "F 1.299 -0.702 1.545", "F -0.234 -2.488 1.646", "F -1.669 4.033 1.428", "F -3.268 3.261 -0.007", "O -2.822 0.751 -0.601", "O -0.700 0.132 0.626", "O 0.123 2.176 1.865", "H 1.939 -2.487 -2.573", "H 0.341 -1.715 -2.583", "H 0.554 -3.319 -1.841", "H 3.621 -1.945 0.778", "H 3.780 -1.640 -1.587", "H 3.210 0.216 -0.194", "H -1.578 0.350 0.118", "H -2.473 3.655 0.710", "H -3.580 0.234 -0.287", "H -0.527 2.911 1.702", "H -3.033 1.699 -0.382", "H 0.970 2.490 1.512", "H -0.329 0.957 1.136"], "saddle 6": ["C -0.531 -2.388 -0.143", "N 0.143 -1.195 -0.705", "Si 1.847 -1.329 -1.080", "Si -0.778 0.097 -1.431", "F -2.266 -0.461 -0.859", "F -1.347 -0.017 -2.971", "F 0.664 0.776 -2.059", "F 1.877 2.198 1.658", "F 0.809 3.237 -0.077", "O -1.831 1.377 1.692", "O 0.340 0.061 2.103", "O -1.075 1.560 -0.597", "H -1.240 -2.109 0.649", "H 0.212 -3.068 0.299", "H -1.086 -2.952 -0.910", "H 2.319 -2.561 -0.391", "H 2.651 -0.200 -0.554", "H 2.151 -1.503 -2.524", "H 1.367 2.715 0.811", "H -1.035 0.815 2.015", "H 0.362 -0.399 1.237", "H 0.976 0.810 1.992", "H -2.633 0.836 1.795", "H -1.577 1.485 0.573", "H -0.319 2.213 -0.523"], "intermediate 5": ["C -1.896 -2.603 -0.796", "N -2.007 -1.188 -0.397", "Si -3.037 -0.775 0.943", "Si -1.128 0.062 -1.213", "F -1.805 0.868 -2.486", "F -1.835 1.230 -0.158", "F -0.367 -0.987 -2.299", "F 3.352 2.206 1.926", "F 2.552 -0.178 -1.311", "O 4.349 0.548 0.484", "O 0.405 0.613 -0.733", "O 0.726 2.461 1.164", "H -2.213 -2.762 -1.839", "H -0.865 -2.979 -0.698", "H -2.537 -3.230 -0.159", "H -3.622 -2.058 1.424", "H -2.330 -0.174 2.104", "H -4.184 0.105 0.597", "H 0.465 1.307 -0.017", "H 3.785 1.514 1.309", "H 5.113 0.907 0.005", "H 1.563 0.164 -1.070", "H 0.171 2.283 1.939", "H 3.696 0.273 -0.212", "H 1.649 2.393 1.489"], "saddle 7": ["C -0.508 -2.275 -0.059", "N 0.211 -1.035 -0.480", "Si 1.895 -1.335 -1.016", "Si -0.679 0.207 -1.450", "F -2.172 -0.535 -1.219", "F -0.836 -0.017 -3.070", "F 0.844 0.946 -1.752", "F 1.758 2.210 1.540", "F 0.481 3.494 0.126", "O -2.001 1.071 1.908", "O 0.457 0.065 1.793", "O -1.250 1.581 -0.701", "H -1.414 -2.011 0.499", "H 0.141 -2.871 0.597", "H -0.795 -2.892 -0.923", "H 2.264 -2.648 -0.431", "H 2.813 -0.313 -0.475", "H 2.005 -1.439 -2.488", "H 1.094 2.904 0.792", "H -2.719 0.422 1.958", "H 0.377 -0.410 0.722", "H 1.016 0.910 1.714", "H -0.472 0.382 2.001", "H -1.919 1.296 0.950", "H -0.592 2.293 -0.537"], "intermediate 6": ["C -0.266 -1.997 2.158", "N -0.173 -1.414 0.785", "Si 0.105 -2.663 -0.498", "Si 1.031 0.133 0.626", "F 2.054 1.460 0.545", "F 0.046 0.916 1.667", "F 2.198 -0.767 1.328", "F -2.624 -0.284 0.098", "F -2.512 1.858 -0.685", "O 0.739 0.062 -0.983", "O 1.293 2.182 -2.544", "O -0.479 3.525 -0.965", "H -1.129 -2.674 2.225", "H -0.387 -1.191 2.893", "H 0.648 -2.558 2.392", "H -0.657 -2.303 -1.706", "H 1.553 -2.783 -0.755", "H -0.406 -3.938 0.057", "H -2.557 0.772 -0.287", "H 1.066 0.804 -1.558", "H -1.103 -0.996 0.568", "H 0.688 2.755 -2.005", "H 2.173 2.574 -2.442", "H -0.080 3.643 -0.090", "H -1.220 2.883 -0.823"], "saddle 8": ["C 0.697 2.657 0.498", "N 0.592 1.180 0.288", "Si 2.137 0.472 -0.354", "Si -1.012 0.597 -0.681", "F -1.862 1.216 0.595", "F -1.009 1.889 -1.692", "F -2.411 -0.111 -1.260", "F -1.107 -1.277 1.064", "F -1.183 -3.433 0.292", "O -0.016 -0.521 -1.397", "O 0.456 -0.235 2.901", "O -0.940 -2.931 -2.338", "H 1.478 2.879 1.238", "H 0.948 3.152 -0.450", "H -0.263 3.045 0.859", "H 2.314 0.825 -1.773", "H 3.187 1.183 0.423", "H 2.246 -0.963 -0.045", "H -1.140 -2.411 0.663", "H -0.409 -1.325 -1.810", "H 0.487 0.770 1.236", "H -0.189 -0.740 2.349", "H -0.084 0.228 3.559", "H -1.817 -2.911 -2.750", "H -1.098 -3.236 -1.415"], "intermediate 7": ["C -1.818 0.878 -0.778", "N -0.513 0.156 -0.701", "Si -0.386 -1.059 -2.033", "Si 1.113 1.298 -0.478", "F 2.530 2.198 -0.310", "F 1.791 -0.016 0.378", "F 1.674 0.640 -1.945", "F 0.341 2.550 -1.303", "F -0.210 0.675 2.980", "O 1.483 -2.642 1.081", "O 0.464 1.889 1.063", "O -1.055 -1.619 1.719", "H -2.650 0.166 -0.684", "H -1.901 1.406 -1.736", "H -1.884 1.609 0.036", "H 0.808 -1.902 -1.856", "H -0.437 -0.362 -3.331", "H -1.598 -1.906 -1.899", "H -0.563 -0.399 0.170", "H 0.096 1.215 2.116", "H 1.710 -1.729 0.809", "H 2.037 -2.818 1.856", "H -0.017 2.726 0.997", "H -0.803 -0.855 2.277", "H -0.210 -2.098 1.572"], "saddle 9": ["C 1.335 1.687 -1.029", "N 0.261 0.656 -0.904", "Si -0.268 0.082 -2.529", "Si -1.210 1.089 0.348", "F -2.299 0.978 -0.958", "F -0.982 2.731 0.057", "F -2.469 1.404 1.430", "F -0.064 1.072 1.582", "F 1.409 -2.402 2.451", "O 1.865 -1.571 0.031", "O -0.903 -1.813 2.654", "O -1.400 -0.696 0.577", "H 2.208 1.262 -1.546", "H 0.968 2.552 -1.594", "H 1.639 2.019 -0.029", "H -0.844 1.214 -3.279", "H 0.970 -0.367 -3.214", "H -1.189 -1.060 -2.397", "H 1.730 -1.886 0.969", "H 0.724 -0.164 -0.461", "H -1.168 -1.226 1.632", "H 0.140 -2.077 2.604", "H -1.011 -1.198 3.397", "H 2.770 -1.228 0.007", "H -2.214 -1.059 0.200"]}, "run_times": ["search by a learned potential (OrbMol-v2) plus a model of solvation (25 atoms): 721 s on 32 vCPUs (Intel Xeon).", "convergence of saddles, with the descents to their ends, by B3LYP-D4 in C-PCM water, in PySCF, 14 runs (25 atoms): 270 to 617 s each on 8 vCPUs (AMD EPYC, Intel Xeon).", "relaxation of the lowest candidates by B3LYP-D4 in C-PCM water, in PySCF, 15 runs (25 atoms): 41 to 566 s each on 8 vCPUs (AMD EPYC, Intel Xeon).", "vibrations by B3LYP-D4 in C-PCM water, in PySCF, 20 runs (13 to 25 atoms): 160 to 1,006 s each on 16 vCPUs (AMD EPYC, Intel Xeon).", "def2-TZVPD single points in PySCF, in four functionals in SMD water, and in ωB97M-V also in C-PCM and a vacuum, 28 runs (2 to 25 atoms): 11 to 1,181 s each on 4 vCPUs (AMD EPYC, Intel Xeon).", "search by a learned potential (OrbMol-v2) plus a model of solvation, 2 runs (12 to 13 atoms): 49 to 333 s each on 16 vCPUs (AMD EPYC).", "relaxation of the lowest candidates by B3LYP-D4 in C-PCM water, in PySCF, 5 runs (2 to 13 atoms): 12 to 237 s each on 4 vCPUs (AMD EPYC, Intel Xeon).", "vibrations by B3LYP-D4 in C-PCM water, in PySCF, 4 runs (2 to 12 atoms): 7 to 189 s each on 4 vCPUs (AMD EPYC).", "search by a learned potential (OrbMol-v2) plus a model of solvation, 3 runs (2 to 10 atoms): 11 to 29 s each on 4 vCPUs (AMD EPYC, Intel Xeon)."]}